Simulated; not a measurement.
{"formula": "Ag3Cl2F", "space_group": "Cmc2_1", "property": "effective masses", "method": {"name": "r²SCAN without spin–orbit coupling or phonons, as the bare bands' conductivity masses, averaged over each edge's carriers at 300 K", "program": "The DFT code and BoltzTraP2 26.3.1"}, "notes": ["A carrier's mass is the harmonic mean over directions.", "The distance to the next band is the least at one k-point, among the states within 0.1 eV of the edge.", "Coordinates of k are in the reciprocal axes of the conventional cell.", "The remaining notes are on the crystal's structure and ground state.", "r²SCAN puts Cu's and Ag's filled d levels too high, so such a compound's gap is typically 1 to 2 eV too narrow, and can close."], "caution": "Some of these results are doubtful; see the notes after them.", "structure": {"cell": {"a": 11.573, "b": 6.787, "c": 5.996}, "sites": [["Ag", "4a", 0, 0.0504, 0], ["Ag", "8b", 0.15, 0.4779, 0.4113], ["Cl", "8b", 0.1627, 0.1719, 0.6905], ["F", "4a", 0, 0.3704, 0.1499]], "relaxed_in": "r²SCAN", "starting_structure": "a calculated one from the Alexandria database"}, "values": {"electron_mass_mₑ": 0.33, "electron_masses_by_direction_mₑ": {"along b": 0.31, "along c": 0.33, "along a": 0.35}, "electron_density_of_states_mass_mₑ": 0.33, "effective_density_of_conduction_states_at_300_K_per_cm3": 4.7e+18, "conduction_bottom_at": "Γ", "distance_to_the_next_conduction_band_eV": 3.24, "hole_mass_mₑ": 1.5, "hole_masses_by_direction_mₑ": {"along b": 1.3, "along c": 1.5, "along a": 1.8}, "hole_density_of_states_mass_mₑ": 2.3, "effective_density_of_valence_states_at_300_K_per_cm3": 8.7e+19, "valence_top_at": "near k = (1, 0.3, 0)", "distance_to_the_next_valence_band_eV": 0.0}, "ground_state": {"method": "r²SCAN", "program": "dft", "energy_above_hull_meV_per_atom": 13, "magnetic_order": "none"}, "notes_on_the_results": {"notes": ["The gap of these bands, 1.04 eV, is well under HSE06's with spin–orbit coupling, 1.99, so their edges may be other states than the real ones, or have other shapes."], "on_the_method": {"known_error": "These bands' gap is far from HSE06's, which our tests don't cover, and a light band's mass can then be off by a factor of two or more."}}, "run_times": {"this_property": ["r²SCAN single point with band energies (12 atoms, 48 k-points, bands at 47 k-points): 29 s on 4 vCPUs (Intel Xeon).", "r²SCAN single point with band energies, 5 runs (12 atoms, 48 k-points): from 8 s (bands at 78 k-points) to 30 s (bands at 320 k-points) on 16 vCPUs (Intel Xeon), summing to 1.8 min.", "BoltzTraP2, band interpolation and Boltzmann transport (12 atoms, 5 bands, 616 irreducible k-points): 19 s on 4 vCPUs (AMD EPYC).", "Together these used 32 vCPU-minutes."]}}